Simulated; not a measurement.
{"formula": "C20H14N2O2", "space_group": "P2_1/c", "property": "effective masses", "method": {"name": "r²SCAN+rVV10 without spin–orbit coupling or phonons, as the bare bands' conductivity masses, averaged over each edge's carriers at 300 K", "program": "The DFT code and BoltzTraP2 26.3.1"}, "notes": ["A carrier's mass is the harmonic mean over directions.", "The distance to the next band is the least at one k-point, among the states within 0.1 eV of the edge.", "Values are capped at 50 mₑ. A heavier mass is only rough, and the interpolation's noise can make it far too light.", "Coordinates of k are in the reciprocal axes of the conventional cell."], "caution": "Some of these results are doubtful; see the notes after them.", "structure": {"cell": {"a": 10.744, "b": 4.233, "c": 16.043, "beta": 95.71}, "sites": [["C", "4e", 0.0516, 0.0586, 0.0217], ["C", "4e", 0.144, 0.2541, 0.4841], ["C", "4e", 0.1891, 0.5545, 0.782], ["C", "4e", 0.2112, 0.4939, 0.8695], ["C", "4e", 0.2506, 0.1427, 0.5351], ["C", "4e", 0.2703, 0.7591, 0.2428], ["C", "4e", 0.3191, 0.6244, 0.9156], ["C", "4e", 0.3362, 0.5463, 0.0016], ["C", "4e", 0.3758, 0.6277, 0.2894], ["C", "4e", 0.4009, 0.6845, 0.3739], ["H", "4e", 0.067, 0.0179, 0.0887], ["H", "4e", 0.0476, 0.2112, 0.278], ["H", "4e", 0.262, 0.2105, 0.6007], ["H", "4e", 0.2515, 0.7147, 0.1762], ["H", "4e", 0.4175, 0.6348, 0.0401], ["H", "4e", 0.4381, 0.0213, 0.7574], ["H", "4e", 0.4829, 0.5839, 0.409], ["O", "4e", 0.0877, 0.075, 0.239], ["N", "4e", 0.1266, 0.1877, 0.4029]], "relaxed_in": "r²SCAN+rVV10", "starting_structure": "a measured one from the Crystallography Open Database"}, "values": {"electron_mass_mₑ": 6.4, "electron_masses_by_direction_mₑ": {"along b": 2.9, "at 5° from c": 9.2, "at 5° from the normal to the bc plane": "over 50"}, "electron_density_of_states_mass_mₑ": 5.8, "effective_density_of_conduction_states_at_300_K_per_cm3": 3.5e+20, "conduction_bottom_at": "zone-boundary point k = (0.5, 0, 0)", "distance_to_the_next_conduction_band_eV": 0.0, "hole_mass_mₑ": 3.3, "hole_masses_by_direction_mₑ": {"along b": 1.1, "along c": "over 50", "normal to the bc plane": "over 50"}, "hole_density_of_states_mass_mₑ": 7.7, "effective_density_of_valence_states_at_300_K_per_cm3": 5.3e+20, "valence_top_at": "zone-boundary point k = (0, 0.5, 0.5)", "distance_to_the_next_valence_band_eV": 0.0}, "ground_state": {"method": "r²SCAN+rVV10", "program": "dft", "energy_above_hull_meV_per_atom": 203, "magnetic_order": "none"}, "notes_on_the_results": {"notes": ["Electrons, whose edge lies at the zone-boundary point k = (0.5, 0, 0): 2.93 mₑ along b, 9.17 at 5° from c and 52 at 5° from the normal to the bc plane, with a harmonic mean of 6.38. Their density-of-states mass, with all bands and valleys, is 5.78 mₑ. At the edge's own wavevector, the next band lies 0.05 eV higher. Among the states within 0.1 eV of the edge, that vertical distance falls to zero.", "Holes, whose edge lies at the zone-boundary point k = (0, 0.5, 0.5): 1.10 mₑ along b, 110 along c and 2200 normal to the bc plane, with a harmonic mean of 3.25. Their density-of-states mass, with all bands and valleys, is 7.67 mₑ. Two bands meet at the edge, to within 5 meV.", "HSE06 puts the valence top at zone-boundary point k = (0.5, 0.5, 0), so the holes' masses may differ from these.", "The remaining notes are on the crystal's structure and ground state.", "Its volume ends 6% smaller and its cell's b ends 9% shorter than in the measured structure from which it began. The calculation leaves out thermal and zero-point expansion.", "In our tests on crystals of molecules, so narrow a gap in r²SCAN+rVV10 was typically 25 to 40% narrower than HSE06's, which may itself be too narrow."], "on_the_method": {"known_error": "We have no test on crystals of molecules or on bands as narrow as its electrons' and holes', whose masses depend strongly on the functional, and whose real carriers often hop as small polarons."}}, "run_times": {"this_property": ["r²SCAN+rVV10 single point with band energies, 6 runs (76 atoms, 16 k-points): from 13 s (bands at 2 k-points) to 1.9 min (bands at 153 k-points) on 16 vCPUs, summing to 6.8 min.", "BoltzTraP2, band interpolation and Boltzmann transport (76 atoms, 4 bands, 392 irreducible k-points): 3 s on 4 vCPUs (AMD EPYC).", "Together these used 1.8 vCPU-hours."]}}